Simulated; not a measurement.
{"formula": "Cu4FeGe2S7", "space_group": "C2", "property": "surface energy and band edges", "of": {"face": "(1 0 0)", "termination": "CuS, with CuS at 0.82 Å and GeS at 1.64 Å beneath it as cut"}, "method": {"name": "r²SCAN on a slab, with HSE06 for the band edges that are marked so", "program": "dft", "known_error": "Magnets with a gap are untested, and on ten faces of other crystals ionisation energies were on average 0.8 eV too low in r²SCAN and 0.4 eV off in HSE06, and up to 1.7 and 1.1 too low."}, "notes": ["The slab was started in the crystal's magnetic order, and no other was tried at the face.", "The moments are sizes, for each element's outermost atoms, however deep those lie. Each is within a sphere whose radius is about 0.4 of its atom's shortest bond, so a change in that bond at the face changes the value by that alone.", "The cut breaks 13.5 Cu–S (2.28 to 2.29 Å) bonds per nm², for the two new faces together.", "The slab's atoms weren't shaken in DFT, so any distortion that orders the orbitals at the face may have been missed. In our tests with a U on six faces whose ions have a choice of orbitals, shaking lowered two surface energies, by 12 and 23%.", "The slab is bare and stoichiometric. A learned potential (PET-OMat) chose its cut and starting positions, from which r²SCAN relaxed it, with its middle held. A reconstruction may have been missed.", "The remaining notes are on the crystal's structure and ground state.", "r²SCAN can choose the wrong magnetic order, or give one to a crystal that really has none."], "caution": "The crystal's structure or ground state is in some doubt; see the notes after the results.", "values": {"surface_energy_J_per_m2": 0.61, "ionisation_energy_eV": 5.47, "electron_affinity_eV": 4.64, "ionisation_energy_hse06_eV": 6.02, "electron_affinity_hse06_eV": 4.17, "gap_at_face_eV": 0.83, "tensile_surface_stress_averaged_over_directions_N_per_m": -0.3, "outer_atoms_move_out_from_slab_middle_A": {"Cu": -0.89, "S": 0.12}, "moment_within_spheres_of_topmost_atoms_μB": {"Fe": 3.21}, "their_moment_within_spheres_in_the_crystal_μB": {"Fe": 3.2}}, "structure": {"cell": {"a": 11.708, "b": 5.315, "c": 8.343, "beta": 98.55}, "sites": [["Cu", "4c", 0.1422, 0, 0.4335], ["Cu", "4c", 0.2118, 0.5029, 0.1429], ["Fe", "2a", 0, 0.0105, 0], ["Ge", "4c", 0.0754, 0.5195, 0.7167], ["S", "2b", 0, 0.2617, 0.5], ["S", "4c", 0.0705, 0.7556, 0.2168], ["S", "4c", 0.1445, 0.2593, 0.9229], ["S", "4c", 0.2171, 0.7508, 0.6444]], "relaxed_in": "r²SCAN", "starting_structure": "a calculated one from the Open Quantum Materials Database", "slab": {"atoms": 84, "thickness_A": 17.4, "surface_cell": {"a": 8.34, "b": 10.63, "gamma": 90.0}}}, "ground_state": {"method": "r²SCAN", "program": "dft", "energy_above_hull_meV_per_atom": 0, "magnetic_order": "antiferromagnetic"}, "notes_on_the_results": {"notes": ["The remaining notes are on the crystal's structure and ground state.", "Without a U, the gap in r²SCAN of a compound with moments on an open d shell can be several times too narrow."]}, "run_times": {"this_property": ["The learned potential PET-OMat, first guess at the structure, which DFT may not use (28 atoms): 10 s on 4 vCPUs (AMD EPYC).", "The learned potential PET-OMat, screening and relaxations of candidate slabs, 7 runs: from 13 s (at most 96 atoms) to 5.3 min (at most 172 atoms, 8 faces) on 16 vCPUs (AMD EPYC), summing to 14 min.", "r²SCAN relaxation in a fixed cell, 5 runs (spin-polarised, cell with vacuum): from 1.9 min (56 atoms, 9 k-points, 5 steps) to 11 min (140 atoms, 6 k-points, 6 steps) on 16 vCPUs, summing to 32 min.", "r²SCAN relaxation in a fixed cell, 2 runs (12 k-points, spin-polarised, cell with vacuum, 5 steps): 7.5 min (112 atoms) and 19 min (168 atoms) on 32 vCPUs.", "r²SCAN single point, 2 runs (24 k-points, spin-polarised, cell with vacuum): 13 min (112 atoms) and 25 min (168 atoms) on 32 vCPUs (Intel Xeon).", "r²SCAN single point, 16 runs (spin-polarised): from 41 s (56 atoms, 4 k-points, cell with vacuum) to 21 min (84 atoms, 54 k-points, cell with vacuum) on 16 vCPUs (AMD EPYC), summing to 85 min.", "r²SCAN single point with band energies (168 atoms, 24 k-points, bands at 14 k-points, spin-polarised, cell with vacuum): 39 min on 32 vCPUs (Intel Xeon).", "r²SCAN single point with band energies, 4 runs (spin-polarised): from 17 s (28 atoms, 18 k-points, bands at 1 k-point) to 16 min (140 atoms, 9 k-points, bands at 14 k-points, cell with vacuum) on 16 vCPUs (AMD EPYC), summing to 24 min.", "HSE06 single point with band energies (28 atoms, 18 k-points, bands at 6 k-points, spin-polarised): 97 s on 32 vCPUs (AMD EPYC).", "HSE06 single point, 2 runs (4 k-points, spin-polarised, cell with vacuum): 6.7 min (56 atoms) and 24 min (84 atoms) on 16 vCPUs (AMD EPYC).", "Together these used 106 vCPU-hours.", "These runs were for 5 cuts of its faces together."]}}